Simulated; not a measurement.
{"material": "rutile TiO₂ with 2 In for Ti and 1 W for Ti in 16 formula units, in the lowest arrangement found, stress-free", "wanted": "its permittivity, soft modes and gap, as a capacitor's dielectric", "series": ["rutile TiO₂ with 2 In for Ti in 16 formula units, made neutral, in the lowest arrangement found, stress-free: what makes it neutral changes", "rutile TiO₂ with n times 2 In for Ti and 1 W for Ti, in the lowest arrangement found, stress-free: the share changes", "rutile TiO₂ with 2 M for Ti and 1 W for Ti in 16 formula units, in the lowest arrangement found, stress-free: M changes", "rutile TiO₂ with 2 In for Ti and 1 M for Ti in 16 formula units, in the lowest arrangement found, stress-free: M changes"], "method": "Plane-wave PAW DFT in VASP 6.6.1 (a patched build, r10), at 0 K and without spin, in a neutral periodic cell, Ti₁₃In₂WO₃₂. It has a cutoff of 600 eV, mostly the GW potentials, a correction for Pulay stress, and 8 k-points, moved a quarter of a step off Γ. The learned potential PET-MAD relaxed all 27 distinct arrangements of the added and missing atoms. It then searched for distortions from 201 shaken starts, and PBEsol relaxed its lowest 6 minima and went on from the lowest. The arrangements had two searches, of which the second and longer favoured symmetric ones, and replaced the first only if PBEsol put it 3 meV per formula unit lower. As the cell repeats, its added In and W atoms form endless rows of sites under 4.7 Å apart. Each functional relaxed the atoms and the lattice itself, and went on downhill wherever a vibration at Γ was unstable, alone or with a strain, whose stiffness was taken from the learned potential. So only distortions with this cell's period were tried. Force constants are by central differences: along all 141 directions in PBEsol, and along the soft and polar ones (17 in r²SCAN+rVV10 and 25 in the LDA) in the others, with PBEsol's between the rest. Optical permittivities and Born charges are by perturbation theory, which VASP doesn't have for meta-GGAs. So each permittivity that is labelled r²SCAN+rVV10 has that functional's structure and forces, but PBEsol's optical part and Born charges on that structure. For fields of 1 MV/cm, the atoms are relaxed at fixed strain under the field's forces on their zero-field Born charges, with the symmetry that the field leaves. Gaps are on a finer mesh through Γ. A hybrid's is for the r²SCAN+rVV10 structure, as PBEsol's gap there plus the hybrid's change from it on a coarse mesh. The dielectric-dependent hybrid is PBE0 with its share of exact exchange set to 1 over PBEsol's mean optical permittivity there.", "definitions": "Permittivities are relative and at fixed strain, for one domain with classical ions at 0 K, and have no part from moving walls, hopping defects or carriers. a, b and c are the conventional axes of the ideal rutile structure, as this cell deforms them. Where it shears them, values along a, b and c are along the three perpendicular directions that lie nearest to them. A mean is a third of the trace. A numerical range is for every force constant being 0.1 eV/Å² stiffer or softer, and a permittivity is given as over a value where a direction that carries a dipole is too flat to resolve. The permittivity between two fields is the change in electric displacement over the change in field, each applied to the relaxed cell. An axis's soft mode is the lowest transverse vibration that gives at least a tenth of the ions' permittivity along it, or else the one that gives most. Where several give about a tenth, a slight change in the forces can change which that is. A negative frequency is an imaginary one. A polar distortion is one that allows a polarisation which the ions on their ideal sites wouldn't, and may be only a dopant's off-centring. Shifts are from the nearest ideal sites, less the anions' mean shift. Their polarisation has no part from the electrons, and includes that of the atoms that move around a dopant or vacancy, which isn't ferroelectricity. Space groups hold within 0.012 Å, and coordinations are Hoppe's effective ones. A cell's framework is the bonds of the cations on Ti's sites, up to 1.3 times each one's mean length. The cell counts as its phase while it keeps most of the ideal framework's bonds, gains few others, and keeps roughly its shape, so it may be tilted, distorted, or rebuilt around a dopant.", "known_errors": ["Against measurements, where the first method is judged by marks that were set beforehand. In these checks alone, a cell with any polar distortion counts as having a 1/ε of 0, since none of the measured crystals is ferroelectric.", "1/ε of rutile, anatase, SnO₂ and GeO₂ at room temperature, in r²SCAN+rVV10, PBEsol and the LDA: 7 values are off by a mean 27%, 31% and 21%, or with signs −23%, −31% and −19% (mark 20%). That misses.", "1/ε of rutile, titanates and BaZrO₃ under 50 K, in r²SCAN+rVV10, PBEsol and the LDA: 6 values are off by a mean 32%, 49% and 31%, or with signs −27%, −49% and −2.7% (mark 20%). That misses.", "1/ε between undoped oxides or their axes, in r²SCAN+rVV10, PBEsol and the LDA: 20 changes are off by 23%, 24% and 26% of their mean size (mark 50%); the sign is right in 20, 20 and 20 of 20 (mark 80%). That passes. Scored again afterwards, with each polar cell's own permittivity: 20 changes are off by 24%, 26% and 26% of their mean size; the sign is right in 20, 19 and 20 of 20.", "1/ε with doping or alloying, in rutile, perovskites and MgO, where Al in rutile has only a sign, in r²SCAN+rVV10, PBEsol and the LDA: 7 changes are off by 132%, 122% and 136% of their mean size (mark 50%); the sign is right in 8, 5 and 7 of 10 (mark 80%). That misses. Scored again afterwards, with each polar cell's own permittivity: 7 changes are off by 62%, 72% and 63% of their mean size; the sign is right in 8, 6 and 7 of 10.", "SrTiO₃'s permittivity between ±1 MV/cm at room temperature, from a fit that is probably extrapolated, and which of two directions in rutile a field lowers more, in r²SCAN+rVV10, PBEsol and the LDA: 1 value is off by 39%, 54% and 17%, or with signs 39%, 54% and 17% (mark 30%); the sign is right in 1, 1 and 1 of 1 (mark 100%). That misses.", "Undoped oxides' soft modes at room temperature, in r²SCAN+rVV10, PBEsol and the LDA: 11 values are off by a mean 17%, 27% and 15%, or with signs −14%, −27% and −9% (mark 15%). That misses.", "Undoped oxides' lattice constants at room temperature, in r²SCAN+rVV10, PBEsol and the LDA: 12 values are off by a mean 0.2%, 0.3% and 1.2%, or with signs −0.2%, −0.3% and −1.2% (mark 0.5%). That passes.", "Undoped oxides' optical permittivity, which for the first method is PBEsol's on its structure, in r²SCAN+rVV10, PBEsol and the LDA: 7 values are off by a mean 15%, 16% and 15%, or with signs 15%, 16% and 15% (mark 10%). That misses.", "Undoped oxides' gaps, mostly optical ones, in HSE06, the dielectric-dependent hybrid, r²SCAN+rVV10, PBEsol and the LDA: 18 values are off by a mean 8%, 6%, 29%, 42% and 40%, or with signs −2.6%, 3.0%, −29%, −42% and −40% (mark 10%); 11 changes are off by 38%, 20%, 38%, 48% and 43% of their mean size (mark 50%); the sign is right in 10, 11, 10, 9 and 10 of 11 (mark 80%). That passes.", "Undoped rutile TiO₂ is much too soft here. Its permittivity in r²SCAN+rVV10 is about 270 along a and 440 along c, against a measured 90 and 167 at room temperature, and 115 and 251 at 4 K (Samara and Peercy). So it probably turns polar too readily with strain or dopants. In PBEsol even the stress-free crystal distorts, by its vibration at (½, ½, ¼), which the real one doesn't.", "A ferroelectric cell's permittivity is that of one frozen domain. So a dopant or strain that makes it more polar can lower it here, and yet raise it at room temperature, by bringing the Curie point nearer. No such permittivity has a check against measurements.", "A finer k-mesh moved a soft mode's force constant by up to 0.1 eV/Å² in rutile, anatase and SrTiO₃, which is about 3% of a permittivity of 100, and 30% of one of 1,000. Equivalent axes can differ by as much. Four cases were repeated whole on finer meshes, which moved their gaps by under 1%.", "In the first 63 repeats in Quantum ESPRESSO, with other potentials, PBEsol's 1/ε differed by a median 3%. Soft crystals differed more: KTaO₃'s permittivity was about 330 here and 2,500 there, and BaO's 109 and 75.", "A doped cell is one arrangement, and not an average over them. So the arrangement, and the cell's shape, can decide the sign of a change, and of a trend with the share.", "The learned potential slightly favours polar forms. Of the first 135 cells that were searched again from another seed, two ended lower, by 1 and 4 meV per formula unit. "], "doubts": ["Some of these results are doubtful; see the notes after them."], "static_permittivity_along_a_b_c": {"r²SCAN+rVV10": [94.7, 97.5, 207], "PBEsol": [99.7, 102, 254], "LDA": [90.8, 95.9, 203]}, "mean_static_permittivity": {"r²SCAN+rVV10": 133, "PBEsol": 152, "LDA": 130}, "principal_static_permittivities": {"r²SCAN+rVV10": [58.6, 133, 208], "PBEsol": [57.1, 143, 256], "LDA": [67.6, 119, 203]}, "optical_permittivity_along_a_b_c": {"PBEsol on the r²SCAN+rVV10 structure": [6.67, 6.67, 7.77], "PBEsol": [6.57, 6.58, 7.71], "LDA": [6.79, 6.81, 7.86]}, "along c (the most polarisable axis in PBEsol)": {"static_permittivity's_numerical_range": {"r²SCAN+rVV10": [193, 225], "PBEsol": [231, 285], "LDA": [190, 218]}, "permittivity_between_fields_of_±1_MV_per_cm": {"r²SCAN+rVV10": 195, "PBEsol": 223, "LDA": 195}, "polarisation_gained_in_each_field_uC_per_cm2": {"r²SCAN+rVV10": [15.66, 18.77], "PBEsol": [17.39, 21.99], "LDA": [16.1, 18.25]}, "energy_stored_in_each_field_J_per_cm3": {"r²SCAN+rVV10": [7.39, 9.42], "PBEsol": [7.95, 10.73], "LDA": [7.74, 9.08]}}, "soft_mode_along_a_b_c_per_cm": {"r²SCAN+rVV10": [83, 83, 75], "PBEsol": [76, 76, 61], "LDA": [143, 129, 77]}, "its_share_of_the_ions'_permittivity": {"r²SCAN+rVV10": [0.16, 0.14, 0.21], "PBEsol": [0.18, 0.15, 0.18], "LDA": [0.25, 0.13, 0.22]}, "the_cell's_lowest_and_highest_optical_vibration_per_cm": {"PBEsol": [61, 853]}, "gap_eV": {"r²SCAN+rVV10": 2.24, "PBEsol": 1.9, "LDA": 1.81, "HSE06": 3.38, "dielectric-dependent hybrid": 3.15}, "dielectric-dependent_hybrid's_share_of_exact_exchange": 0.142, "space_group": {"r²SCAN+rVV10": "P1, whose arrangement is itself polar", "PBEsol": "P1, whose arrangement is itself polar", "LDA": "P1, whose arrangement is itself polar"}, "a_b_c_A": {"r²SCAN+rVV10": [4.628, 4.643, 3.0], "PBEsol": [4.642, 4.655, 2.99], "LDA": [4.594, 4.61, 2.967]}, "angles_deg": {"r²SCAN+rVV10": [90.1, 90.0, 90.7], "PBEsol": [90.1, 90.0, 90.8], "LDA": [90.1, 90.0, 90.5]}, "volume_per_formula_unit_A3": {"r²SCAN+rVV10": 32.22, "PBEsol": 32.3, "LDA": 31.42}, "mean_polar_shift_of_Ti_along_a_b_c_A": {"r²SCAN+rVV10": [-0.029, 0.03, 0.022], "PBEsol": [-0.033, 0.035, 0.026], "LDA": [-0.026, 0.023, 0.017]}, "polarisation_of_the_ions'_shifts_by_formal_charges_uC_per_cm2": {"r²SCAN+rVV10": 8.9, "PBEsol": 10.1, "LDA": 7.4}, "what_explains_them_in_r²SCAN+rVV10": {"by_element": {"Ti": {"mean_bond_A": 1.949, "shortest_bond_A": 1.84, "coordination": 5.7, "largest_shift_A": 0.17, "mean_PBEsol_born_charge_along_a_b_c_e": [5.91, 5.94, 7.18]}, "In": {"mean_bond_A": 2.125, "shortest_bond_A": 2.107, "coordination": 6.0, "largest_shift_A": 0.06, "mean_PBEsol_born_charge_along_a_b_c_e": [3.89, 3.86, 3.98]}, "W": {"mean_bond_A": 1.907, "shortest_bond_A": 1.851, "coordination": 5.8, "largest_shift_A": 0.1, "mean_PBEsol_born_charge_along_a_b_c_e": [7.76, 7.63, 9.17]}, "O": {"largest_shift_A": 0.21, "mean_PBEsol_born_charge_along_a_b_c_e": [-2.89, -2.89, -3.45]}}, "framework's_bonds": {"ideal": 96, "lost": 0, "new": 0}, "valence_edge": {"over_the_mean_potential_at_the_oxygen_cores_eV": 122.79, "elements'_shares": {"O": 0.98}}, "conduction_edge": {"over_the_mean_potential_at_the_oxygen_cores_eV": 125.03, "elements'_shares": {"Ti": 0.72, "W": 0.14, "O": 0.12}}}, "changes": {"from": "rutile TiO₂, stress-free", "1000 over the mean static permittivity": {"r²SCAN+rVV10": 4.4, "PBEsol": 4.5, "LDA": 3.6, "methods_agree_on_the_sign": "yes"}, "the permittivity between fields of ±1 MV/cm along the most polarisable axis": {"r²SCAN+rVV10": -109.0, "PBEsol": -192.0, "LDA": -77.0, "methods_agree_on_the_sign": "yes"}, "the gap, in eV": {"r²SCAN+rVV10": 0.03, "PBEsol": 0.03, "LDA": -0.03, "HSE06": -0.02, "dielectric-dependent hybrid": 0.15, "methods_agree_on_the_sign": "no"}}, "r²SCAN+rVV10_structure": {"cell_A": [[4.598, 4.61, 5.996], [4.6, 4.617, -6.003], [-4.656, 4.675, -6.002]], "fractional_positions": {"Ti": "0.1458 0.3663 0.0124; 0.0007 0.9942 0.9876; 0.3789 0.1114 0.0187; 0.1260 0.8746 0.5133; 0.0132 0.4944 0.5123; 0.2572 0.2514 0.5097; 0.6219 0.3787 0.4812; 0.4941 0.9973 0.5068; 0.8725 0.1249 0.4964; 0.2473 0.7463 0.9958; 0.6285 0.8697 0.0173; 0.5046 0.5063 0.9996; 0.7532 0.7375 0.5088", "In": "0.3718 0.6270 0.4958; 0.8784 0.6300 0.0010", "W": "0.7598 0.2458 0.0007", "O": "0.0959 0.0970 0.5036; 0.2263 0.2788 0.6981; 0.4721 0.0255 0.6932; 0.0386 0.4684 0.3216; 0.1123 0.5948 0.9929; 0.2732 0.2274 0.2989; 0.1493 0.1534 0.9970; 0.3511 0.3449 0.0014; 0.5976 0.1031 0.9998; 0.0236 0.9723 0.8004; 0.2816 0.7212 0.8055; 0.1353 0.6601 0.5028; 0.3321 0.8690 0.4900; 0.5408 0.4648 0.8206; 0.2085 0.7842 0.1739; 0.4116 0.3844 0.5015; 0.6094 0.5925 0.4921; 0.7697 0.2311 0.8036; 0.4705 0.5281 0.1912; 0.6522 0.1533 0.4955; 0.8478 0.3449 0.5009; 0.7281 0.2755 0.1943; 0.9633 0.0326 0.1964; 0.7082 0.7817 0.6782; 0.9691 0.5276 0.6961; 0.5209 0.9730 0.2977; 0.4004 0.9054 0.9966; 0.7753 0.7265 0.2999; 0.6386 0.6567 0.0033; 0.8369 0.8744 0.9928; 0.9060 0.3865 0.0022; 0.9000 0.9050 0.5006"}}, "notes_on_the_results": {"doubts": ["In PBEsol the cell is polar, so its permittivity may be a frozen ferroelectric's, and far from that at room temperature."]}, "run_times": ["a search with the learned potential PET-MAD, 3 runs (48 atoms): 205 to 357 s each on 16 vCPUs (AMD EPYC).", "a search with the learned potential PET-MAD, 3 runs (48 atoms): 197 to 519 s each on 32 vCPUs (AMD EPYC).", "PBEsol relaxation in VASP, 24 runs (48 atoms): 198 to 1,650 s each on 32 vCPUs (AMD EPYC, Intel Xeon).", "PBEsol forces on displaced atoms in VASP, 30 runs (48 atoms): 1,773 to 6,102 s each on 32 vCPUs (AMD EPYC, Intel Xeon).", "r²SCAN+rVV10 relaxation in VASP, 4 runs (48 atoms): 601 to 2,041 s each on 32 vCPUs (AMD EPYC, Intel Xeon).", "PBEsol permittivity and Born charges by perturbation theory in VASP, 3 runs (48 atoms): 2,603 to 5,742 s each on 32 vCPUs (Intel Xeon).", "r²SCAN+rVV10 forces on displaced atoms in VASP, 13 runs (48 atoms): 1,159 to 2,956 s each on 32 vCPUs (AMD EPYC, Intel Xeon).", "r²SCAN+rVV10 relaxation under constant forces in VASP, 6 runs (48 atoms): 1,614 to 3,953 s each on 32 vCPUs (AMD EPYC, Intel Xeon).", "r²SCAN+rVV10 levels on a fine mesh in VASP (48 atoms): 1,195 s on 32 vCPUs (Intel Xeon).", "PBEsol relaxation under constant forces in VASP, 5 runs (48 atoms): 608 to 1,333 s each on 32 vCPUs (AMD EPYC, Intel Xeon).", "PBEsol levels on a fine mesh in VASP, 4 runs (48 atoms): 637 to 1,516 s each on 32 vCPUs (AMD EPYC, Intel Xeon).", "LDA relaxation in VASP, 3 runs (48 atoms): 363 to 1,039 s each on 32 vCPUs (AMD EPYC, Intel Xeon).", "LDA forces on displaced atoms in VASP, 8 runs (48 atoms): 824 to 2,809 s each on 32 vCPUs (AMD EPYC, Intel Xeon).", "LDA permittivity and Born charges by perturbation theory in VASP (48 atoms): 4,020 s on 32 vCPUs (AMD EPYC).", "LDA relaxation under constant forces in VASP, 4 runs (48 atoms): 782 to 1,260 s each on 32 vCPUs (AMD EPYC, Intel Xeon).", "LDA levels on a fine mesh in VASP (48 atoms): 1,232 s on 32 vCPUs (Intel Xeon).", "HSE06 single point in VASP, 3 runs (48 atoms): 2,126 to 4,041 s each on 32 vCPUs (AMD EPYC, Intel Xeon).", "dielectric-dependent hybrid single point in VASP (48 atoms): 3,285 s on 32 vCPUs (Intel Xeon)."]}